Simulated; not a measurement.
{"formula": "Ti5Al2C3", "space_group": "R-3m", "property": "dilute substitutional solute", "of": {"solute": "O", "on_the_site_of": "C"}, "method": {"name": "r²SCAN supercell, relaxed in a fixed cell and corrected for its strain", "program": "dft", "known_error": "In pure non-magnetic metals, plain r²SCAN missed 22 measured heats of solution by 0.13 eV on average and up to 0.5, 32 changes of volume by 0.6 Å³ and up to 3.8, with transition metals' the worst, and 18 bindings with a vacancy by 0.07 eV and up to 0.2, and all three heats at saturation were 0.3 to 0.7 eV too high; no compound was checked."}, "notes": ["One atom of O took the place of one of C in a supercell of 90 atoms that repeats every 9.2 Å, and the atoms were relaxed in the fixed cell. Each of two unlike sites was calculated.", "An element's sites are numbered in the order in which the structure lists them."], "values": {"replaces": "C", "site": ["C", "6c", 0, 0, 0.36], "heat_of_solution_from_its_element_eV": -5.8, "chemical_potential_of_the_replaced_atom_for_that_heat_from_its_element_eV": -1.88, "heat_of_solution_at_saturation_eV": -0.28, "change_of_volume_Å3_per_solute_atom": -3.1}, "structure": {"cell": {"a": 3.064, "c": 48.534}, "sites": [["Ti", "3a", 0, 0, 0], ["Ti", "6c", 0, 0, 0.1903], ["Ti", "6c", 0, 0, 0.2845], ["Al", "6c", 0, 0, 0.0961], ["C", "3b", 0, 0, 0.5], ["C", "6c", 0, 0, 0.36]], "relaxed_in": "r²SCAN", "starting_structure": "a calculated one from the Materials Project"}, "ground_state": {"method": "r²SCAN", "program": "dft", "energy_above_hull_meV_per_atom": 0, "magnetic_order": "none"}, "notes_on_the_results": {"notes": ["Its heat of solution on C2 is −5.80 eV, counted from O₂ molecules, so dissolving it gives off heat. That is for the growth of the host that favours the solute most, with a chemical potential, counted from the element at 0 K, of −1.88 eV for C, in equilibrium with solid Ti₂AlC from the Materials Project, solid Ti₃AlC₂ from the Materials Project and solid Ti₃C₂ from Alexandria. The heat would be −5.57 eV on C1. At saturation the heat on C2 is −0.28 eV, with chemical potentials, counted from the elements at 0 K, of −5.20 eV for O and −1.56 eV for C, in equilibrium with solid Ti₂AlC from the Materials Project, solid Ti₃AlC₂ from the Materials Project, solid Al₂O₃ from the Materials Project and solid Ti₆C₃O₂ from Alexandria. That heat depends on how stable solid Ti₆C₃O₂ really is, for which only a predicted structure was used. With little or no cost even then, it may dissolve far beyond the dilute limit, or form a compound that isn't listed. The other elements' sites weren't calculated, and may be cheaper.", "With the O on C2, relaxing moves the nearest atoms: 6 Ti by 0.02 Å outwards on average. The O stays on the site, and as nearest neighbours has 6 Ti at 2.07 to 2.23 Å. By the cell's stress and the host's bulk modulus, each atom of O would shrink the crystal by 3.1 Å³, or 24% of a mean atom's volume. This state has no moments, and no run started with one on the solute.", "On C1 the O would change the volume by −3.8 Å³, and has 6 Ti at 2.12 Å.", "No site between the atoms was calculated. Each cell was relaxed again after the O had been pushed 0.3 Å off its place, so that no symmetry could hold it. That gained no more than 0.02 eV. A lower form may still have been missed. Zero-point motion and the entropy of vibrations are left out."]}, "run_times": {"this_property": ["Choice of a supercell: 3 s on 16 vCPUs (AMD EPYC).", "r²SCAN single point, 3 runs (10 atoms, 1,080 k-points): 27 to 44 s each on 4 vCPUs (AMD EPYC), summing to 1.8 min.", "r²SCAN single point, 4 runs (90 atoms): from 58 s (15 k-points, spin-polarised) to 5.3 min (120 k-points) on 16 vCPUs (AMD EPYC), summing to 9.7 min.", "r²SCAN relaxation in a fixed cell, 6 runs (90 atoms, 15 k-points): from 32 s (4 steps) to 97 s (5 steps) on 16 vCPUs (AMD EPYC), summing to 6.5 min.", "Together these used 4.4 vCPU-hours.", "Its runs, timed or not, include those on the perfect crystal, but not any shared ones behind its elements' energies and its competing phases."]}}